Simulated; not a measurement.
{"formula": "La3Ni8Sn", "space_group": "R3m", "property": "magnetic ground state among collinear orders", "method": {"name": "r²SCAN", "program": "dft", "known_error": "On metals of V to Ni other than oxides and halides in our tests, it told rightly whether a magnet has a net moment or is an antiferromagnet in 82 of 96, made strong magnets' net moments 14% too large on average, and gave moments to 13 of 22 that have no magnetic order. Its competing phases and elements may have used any of our builds. Put on one zero, their energies agreed within 0.13 meV per atom in nine of ten, but about one magnetic run in fifty ended in another state."}, "notes": ["The moments are spins alone, and a site's is that within a sphere whose radius is about 0.4 of its atom's shortest bond.", "A label such as Ni1 counts that element's sites, in the structure's order.", "The values with spin–orbit coupling rest on a further run, with no atom moved and the spins started along c. All the others leave it out.", "The polarisation is averaged over about 0.1 eV.", "Moments that are too large can reverse the polarisation's sign, as they do in iron.", "In our tests r²SCAN made most magnetic metals' net moments too large, a few by over half. A weak moment can be several times too large, and even a large one may not be real."], "caution": "Some of these results are doubtful; see the notes after them.", "values": {"magnetic_order": "ferromagnetic", "kind_of_order_is_decided_in_this_method": false, "net_moment_μB_per_formula_unit": 0.67, "magnetisation_T": 0.041, "site_moments_μB": {"Ni1": 0.09, "Ni2": 0.05, "Ni3": 0.21}, "spin_polarisation_at_fermi_level_percent": 1, "with_spin_orbit": {"sizes_of_spin_moments_μB": {"Ni": {"from": 0.01, "to": 0.17}}, "net_spin_moment_μB_per_formula_unit": 0.5}, "without_it_on_the_same_k_points": {"sizes_of_spin_moments_μB": {"Ni": {"from": 0.01, "to": 0.18}}, "net_spin_moment_μB_per_formula_unit": 0.52}, "list_of_orders": [{"order": "parallel spins", "energy_meV_per_magnetic_atom": 0}, {"order": "spins opposed in all of the Ni3–Ni3 pairs at 8.49 Å", "energy_meV_per_magnetic_atom": 0.4}, {"order": "no moments", "energy_meV_per_magnetic_atom": 3.6}]}, "structure": {"cell": {"a": 5.106, "c": 25.087}, "sites": [["La", "3a", 0, 0, 0], ["La", "3a", 0, 0, 0.126], ["La", "3a", 0, 0, 0.5053], ["Ni", "3a", 0, 0, 0.3125], ["Ni", "3a", 0, 0, 0.8132], ["Ni", "9b", 0.1666, 0.8334, 0.8991], ["Ni", "9b", 0.1685, 0.8315, 0.3947], ["Sn", "3a", 0, 0, 0.6289]], "relaxed_in": "r²SCAN", "starting_structure": "a calculated one from the Alexandria database"}, "ground_state": {"method": "r²SCAN", "program": "dft", "energy_above_hull_meV_per_atom": 125}, "notes_on_the_results": {"notes": ["By their coarse meshes of k-points, the list's energies can be several meV off.", "The magnetic order is undecided, since the lowest states are too close to rank with confidence. One of them has opposed spins and no net moment, and the values are for another. DFT often gives a metal weak moments that the real one lacks, so this one's may not be real.", "This is the lowest state found from seven collinear starts. The list's distances and energies, per magnetic atom, are from rougher runs with fewer k-points, on the structure relaxed from parallel spins. With the full k-points, and relaxed only where that promised a gain, the best other state lies 0.3 meV per magnetic atom higher. The atoms that count as magnetic here are 3/8 of the Ni."]}}